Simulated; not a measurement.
{"formula": "Zr4Ga3Ge", "space_group": "Pmm2", "property": "electric field gradients and quadrupole couplings", "method": {"name": "r²SCAN", "program": "dft", "known_error": "In our tests on 74 crystals, 83 quadrupole couplings of various elements lay typically 10% from the measured ones, and within 25% four times in five, though small ones can be far off."}, "notes": ["The gradients are for atoms at rest. Vzz is the tensor's principal value of largest size. A coupling is the size of eQVzz/h, for the isotope's tabulated quadrupole moment Q (Stone, IAEA, INDC(NDS)-0833, 2021). A site's number counts its element's sites in the structure's order."], "caution": "Some of these results are doubtful; see the notes after them.", "values": {"sites": {"Zr1": {"Vzz_1e21_V_per_m2": -3.8, "asymmetry": 0.27, "isotope": "91Zr", "quadrupole_coupling_size_MHz": 16.2, "highest_NQR_line_MHz": 4.78}, "Zr2": {"Vzz_1e21_V_per_m2": 1.39, "asymmetry": 0.48, "isotope": "91Zr", "quadrupole_coupling_size_MHz": 5.91, "highest_NQR_line_MHz": 1.7}, "Zr3": {"Vzz_1e21_V_per_m2": -1.43, "asymmetry": 0.91, "isotope": "91Zr", "quadrupole_coupling_size_MHz": 6.07, "highest_NQR_line_MHz": 1.63}, "Zr4": {"Vzz_1e21_V_per_m2": 1.02, "asymmetry": 0.4, "isotope": "91Zr", "quadrupole_coupling_size_MHz": 4.32, "highest_NQR_line_MHz": 1.26}, "Ga1": {"Vzz_1e21_V_per_m2": 2.38, "asymmetry": 0.96, "Vzz_axis": "along a", "isotope": "69Ga", "quadrupole_coupling_size_MHz": 9.86, "highest_NQR_line_MHz": 5.64}, "Ga2": {"Vzz_1e21_V_per_m2": -4.25, "asymmetry": 0.21, "Vzz_axis": "along b", "isotope": "69Ga", "quadrupole_coupling_size_MHz": 17.6, "highest_NQR_line_MHz": 8.85}, "Ga3": {"Vzz_1e21_V_per_m2": -2.49, "asymmetry": 0.85, "Vzz_axis": "along b", "isotope": "69Ga", "quadrupole_coupling_size_MHz": 10.3, "highest_NQR_line_MHz": 5.73}, "Ge": {"Vzz_1e21_V_per_m2": -4.14, "asymmetry": 0.06, "isotope": "73Ge", "quadrupole_coupling_size_MHz": 19.6, "highest_NQR_line_MHz": 3.27}}}, "structure": {"cell": {"a": 3.838, "b": 3.901, "c": 10.196}, "sites": [["Zr", "1a", 0, 0, 0], ["Zr", "1b", 0, 0.5, 0.5007], ["Zr", "1c", 0.5, 0, 0.2853], ["Zr", "1d", 0.5, 0.5, 0.7875], ["Ga", "1a", 0, 0, 0.7247], ["Ga", "1b", 0, 0.5, 0.2292], ["Ga", "1c", 0.5, 0, 0.5626], ["Ge", "1d", 0.5, 0.5, 0.0608]], "relaxed_in": "r²SCAN", "starting_structure": "a calculated one, made by putting other elements into a structure from the Materials Project or the Crystallography Open Database and relaxing it with the learned potential PET-OMat"}, "ground_state": {"method": "r²SCAN", "program": "dft", "energy_above_hull_meV_per_atom": 0, "magnetic_order": "none"}, "notes_on_the_results": {"notes": ["By Löwdin's projections, Ga1's p orbital along the axis of Vzz holds 0.79 electrons, and the two across it 0.89 each on average; Ga2's p orbital along the axis of Vzz holds 0.93 electrons, and the two across it 0.79 each on average; Ga3's p orbital along the axis of Vzz holds 0.91 electrons, and the two across it 0.83 each on average. These counts move charge from anions to cations, so they compare only between sites with like neighbours, and to about 0.03 electron. In our tests an imbalance of under 0.2 electron followed the gradient poorly.", "At Zr1, Zr2, Zr3, Zr4 and Ge, a coarser mesh of k-points may change the gradient by up to a quarter, or by 0.04 × 10²¹ V/m² where it is small.", "Where the asymmetry is near 1, Vzz's sign and axis say little."]}, "run_times": {"this_property": ["r²SCAN single point with electric field gradients, 2 runs (8 atoms): 26 s (1,248 k-points) and 36 s (2,700 k-points) on 16 vCPUs (AMD EPYC).", "r²SCAN single point (8 atoms, 616 k-points): 56 s on 4 vCPUs (AMD EPYC).", "Together these used 20 vCPU-minutes."]}}